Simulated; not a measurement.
{"fragment": "SiH3SiH2", "formula": "Si2H5", "covered_by": "Si*, 8 in the cell, or 5.9 a nm²", "face": "Ru(10-15)", "about": "Part of a network of reactions for the thermal atomic layer deposition of Ru on itself. The slab was cut from the crystal at rev-vdW-DF2's lattice (a = 2.711, c = 4.276 Å), and is 7.2 Å thick, with its lowest 50% of atoms held. It has narrow (0001) terraces, between steps of both close-packed sorts. In rev-vdW-DF2's tests of this slab with Cl, CO and an adatom, a finer k-mesh than the energies' moved an energy of adsorption by up to 0.01 eV (0.6%), a wider cell (where the site was the same) by 0.01 eV (0.6%), and more held layers by 0.13 eV (7.0%), where the percentages are of those energies' mean size.", "method": "Plane-wave PAW DFT in our DFT code. rev-vdW-DF2 made the structures and vibrations, from starts that learned potentials proposed, and r²SCAN+rVV10, optB88-vdW and RPBE are single points on those structures. optB88-vdW is close kin to rev-vdW-DF2, so their agreement shows little. RPBE has no dispersion, so it binds large fragments too weakly, to the slab and to each other. A star marks what is adsorbed. Energies are electronic, with no zero-point energy unless they say so. PET-MAD ran with D3 dispersion. The slab is Ru80, with its lowest 40 atoms held, in a cell of 1.35 nm² by 25 Å, with a dipole correction. Its k-mesh is 2×2 shifted for structures and 3×3 for energies, which are extrapolated from a Gaussian smearing of 0.2 eV. Each energy had a search for lower electronic states. rev-vdW-DF2's also tested for a magnet, and the other methods have spin only where it found one. In a bond or a structure the slab's atoms are marked (s) and the layer's (l), and z is from the slab's highest atom under the layer alone. Atoms count as bonded within 1.22 times the sum of their covalent radii plus 0.1 Å, and hollows of different stacking aren't told apart. Wavenumbers are with the slab held still, so by the reduced mass the stretch of a bond to one of its atoms is too low, by up to about half where that atom is much the lighter. The layer is held still too, so the stretch of a heavy atom's bond to one of its light atoms can be several times too low. The layer serves as the surface. Its atoms stay near their places in the lowest arrangement found in which all touch the slab, and none of the slab's moves by over about 1.8 Å. Each energy is taken against that layer alone. Whatever the equation names is added to the whole layer. Whether such a layer would form, or last at a process's temperature, isn't tested here.", "the_layer_alone_in_rev-vdW-DF2": {"copies_by_their_bonds": {"Si to 5 Ru": 8}, "contacts_of_bonding_length_between_copies": {"Si–Si": 8}}, "known_errors": ["Against 9 binding energies of H, O and small molecules on Ru, Rh and Ir, derived from measurements, the mean absolute error was 0.33 eV (29% of the mean size) in rev-vdW-DF2, 0.49 (43%) in r²SCAN+rVV10, 0.33 (29%) in optB88-vdW and 0.29 (25%) in RPBE. In rev-vdW-DF2, all of them were too strong. RPBE's error is mostly that of NH₃ and two alkanes, which it binds too weakly or not at all. In rev-vdW-DF2, 7 differences between them of over 0.2 eV (0.61 on average) were 25% off, and 100% had the right sign. So rev-vdW-DF2 missed our pass mark (0.2 eV and 25%, with differences under 50% off and 85% right in sign). Trends between faces are barely tested. No measured case had a halogen, a precursor or a large ligand, or was on Mo or a compound.", "That check is of clean faces. Among spectators only two values were checked, water's binding among O on Ru and CO's barrier to burning among O on Rh (with 0.44 of a layer, against the measured 0.5), and the mean absolute error was 0.18 eV (20% of the mean size) in rev-vdW-DF2, 0.33 (37%) in r²SCAN+rVV10, 0.18 (21%) in optB88-vdW and 0.27 (30%) in RPBE. These are too few for a pass.", "A lower arrangement may exist. A fragment that is no step's reactant has seldom had such a start.", "Of 161 random states and tops on covered faces, a search twice as long from another seed found one lower by over 0.1 eV for 29 (18%), by 1.12 eV at most, and only a higher one for 25. It found one for 1 of the 2 that had none.", "In 14 random cases with no spin in the narrower cells, VASP's r²SCAN+rVV10 gave the saddles' heights over their two ends within 0.008 eV of this program's on average (1.0% of their mean size), and 0.04 eV at worst."], "search": "The learned potential PET-MAD relaxed 40 starts, and then 16 changes to the lowest. Another learned potential relaxed the lowest again, with more starts. DFT relaxed 3 of the proposed structures.", "reaction": "2 SiH4(g) → SiH3SiH2* + 1.5 H2(g)", "its_energy_eV": {"covered": {"rev-vdW-DF2": -3.71, "r²SCAN+rVV10": -4.2, "optB88-vdW": -3.37, "RPBE": -2.56, "range": "1.64 eV, 47% of their mean size (0.83 eV without RPBE)", "signs": "agree"}, "clean": {"rev-vdW-DF2": -4.1, "r²SCAN+rVV10": -4.65, "optB88-vdW": -3.73, "RPBE": -2.91}}, "rise_from_the_clean_face_eV": {"rev-vdW-DF2": 0.39, "r²SCAN+rVV10": 0.44, "optB88-vdW": 0.36, "RPBE": 0.35, "range": "0.09 eV, 23% of their mean size (0.08 eV without RPBE)", "signs": "agree"}, "in_rev-vdW-DF2": {"bonded": "Si to 3 Ru; H to 1 Ru (×2); Si to 2 Ru", "bonded_on_the_clean_face": "Si to 3 Ru (×2); H to 1 Ru (×3)", "bonds_to_the_slab_Å": {"Si1–Ru(s)": [2.33, 2.38, 2.41], "H2–Ru(s)": [1.7], "Si4–Ru(s)": [2.4, 2.47], "H6–Ru(s)": [1.7]}, "own_bonds_Å": {"Si1–H2": 1.8, "Si1–H3": 1.5, "Si1–Si4": 2.93, "Si4–H5": 1.5, "Si4–H6": 1.77, "Si4–H7": 1.5}, "bader_charge_e": 0.53, "bader_charges_e": {"Si1": 1.36, "H2": -0.36, "H3": -0.62, "Si4": 1.83, "H5": -0.65, "H6": -0.38, "H7": -0.65}, "work_function_eV": {"the_layer_alone": 4.97, "with_it": 4.79}, "wavenumbers_cm-1": "111 178 224 235 311 348 374 406 510 555 582 607 650 873 882 950 1660 1671 2095 2102 2129", "structure_Å": "Si1 0.00 0.00 1.46; H2 -1.05 1.44 1.71; H3 0.53 0.07 2.85; Si4 -0.42 -2.84 2.02; H5 -1.31 -2.98 3.22; H6 -0.23 -4.55 1.61; H7 0.95 -2.69 2.59; Ru(s) 0.83 0.04 -0.72; Ru(s) -1.60 1.20 0.12; Ru(s) -1.26 -1.56 0.17; Ru(s) -0.95 -4.29 0.10"}, "doubts": ["Some of these results are doubtful; see the notes after them."], "notes_on_the_results": {"doubts": ["In rev-vdW-DF2 1 of 2 starts of SiH3SiH2* on the clean face didn't stay as they were. The lowest of those became SiH2SiH* + 2 H*, 0.71 eV below the given state, which may be short-lived."]}, "run_times": ["a search for a fragment's layers with the learned potential PET-MAD (112 atoms): 3,566 s on 16 vCPUs (AMD EPYC).", "anneals by molecular dynamics, and relaxations with a learned potential, and not DFT (88 atoms): 108 s on one shared H100.", "relaxations with a learned potential, and not DFT, 2 runs (88 to 95 atoms): 2 to 17 s each on one shared H100.", "rev-vdW-DF2 relaxation of a slab in our DFT code, 5 runs (88 to 95 atoms): 86 to 370 s each on 16 vCPUs (AMD EPYC, Intel Xeon).", "rev-vdW-DF2 single point on a slab in our DFT code, with a search for lower electronic states, 3 runs (88 to 95 atoms): 53 to 858 s each on 16 vCPUs (AMD EPYC, Intel Xeon).", "a search for a fragment's poses with the learned potential PET-MAD (95 atoms): 215 s on 16 vCPUs (AMD EPYC).", "r²SCAN+rVV10 single point on a slab in our DFT code, with a search for lower electronic states, 2 runs (88 to 95 atoms): 220 to 235 s each on 16 vCPUs (AMD EPYC).", "optB88-vdW single point on a slab in our DFT code, with a search for lower electronic states, 2 runs (88 to 95 atoms): 88 to 282 s each on 16 vCPUs (AMD EPYC, Intel Xeon).", "RPBE single point on a slab in our DFT code, with a search for lower electronic states, 2 runs (88 to 95 atoms): 58 to 145 s each on 16 vCPUs (AMD EPYC, Intel Xeon).", "rev-vdW-DF2 force constants of an adsorbate by finite differences in our DFT code, 2 runs (95 atoms): 601 to 691 s each on 16 vCPUs (AMD EPYC)."]}